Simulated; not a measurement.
{"formula": "Co7Ni", "space_group": "Fm-3m", "property": "magnetic ground state among collinear orders", "method": {"name": "r²SCAN", "program": "dft", "known_error": "On metals of V to Ni other than oxides and halides in our tests, it told rightly whether a magnet has a net moment or is an antiferromagnet in 82 of 96, made strong magnets' net moments 14% too large on average, and gave moments to 13 of 22 that have no magnetic order. Its competing phases and elements may have used one too. Put on one zero, their energies agreed within 0.13 meV per atom in nine of ten, but about one magnetic run in fifty ended in another state."}, "notes": ["The moments are spins alone, and a site's is that within a sphere whose radius is about 0.4 of its atom's shortest bond.", "A label such as Co1 counts that element's sites, in the structure's order.", "Moments that are too large can reverse the polarisation's sign, as they do in iron.", "r²SCAN puts the magnetic metals Cr, Fe and Co too low in energy beside many of their compounds, so one that has been made can seem unstable, most of all where that element is among its competing phases.", "In our tests r²SCAN made most magnetic metals' net moments too large, a few by over half. A weak moment can be several times too large, and even a large one may not be real."], "caution": "Some of these results are doubtful; see the notes after them.", "structure": {"cell": {"a": 7.009}, "sites": [["Co", "4a", 0, 0, 0], ["Co", "24d", 0, 0.25, 0.25], ["Ni", "4b", 0.5, 0.5, 0.5]], "relaxed_in": "r²SCAN", "starting_structure": "a calculated one from the Alexandria database"}, "values": {"magnetic_order": "ferromagnetic", "kind_of_order_is_decided_in_this_method": true, "net_moment_μB_per_formula_unit": 13.73, "magnetisation_T": 1.86, "site_moments_μB": {"Co1": 1.91, "Co2": 1.99, "Ni": 0.74}, "spin_polarisation_at_fermi_level_percent": -68, "list_of_orders": [{"order": "parallel spins", "energy_meV_per_magnetic_atom": 0}, {"order": "spins opposed in all of the Co1–Co2 pairs at 2.48 Å and all of the Co1–Ni pairs at 3.50 Å", "energy_meV_per_magnetic_atom": 117}, {"order": "spins opposed in 1/4 of the Co1–Co2 pairs at 2.48 Å and half of the Co1–Ni pairs at 3.50 Å (0.6 μB on Ni)", "energy_meV_per_magnetic_atom": 161}]}, "ground_state": {"method": "r²SCAN", "program": "dft", "energy_above_hull_meV_per_atom": 17}, "notes_on_the_results": {"notes": ["By their coarse meshes of k-points, the list's energies can be several meV off.", "The polarisation is averaged over about 0.1 eV, and is negative since it favours the minority spin.", "This is the lowest state found from 11 collinear starts. The list's distances and energies, per Co or Ni atom, are from rougher runs with fewer k-points, on the structure relaxed from parallel spins. The list leaves out further states, from +123 up."]}}